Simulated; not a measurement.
{"property": "core-level binding energies and their shifts (XPS)", "surface": "α-cristobalite SiO₂(101) with 4.9 single silanols per nm²", "species": "What this step leaves on the surface.", "step": "β-hydride elimination, on α-cristobalite SiO₂(101) with 4.9 single silanols per nm²: first Mo(NMe₂)₄ binds at O–H and loses NMe₂ as HNMe₂; and in this step the grafted group's NMe₂ gives a hydrogen to the central atom and leaves", "equation": "O–Mo(NMe₂)₃* → O–MoH(NMe₂)₂* + MeN=CH₂", "notation": "A star marks what is bound to the surface. The atoms before a grafted atom count the surface's hydrogens that its ligands have taken, and it may be bonded to more. NMe₂ is dimethylamido.", "molecules": ["Mo(NMe₂)₄, tetrakis(dimethylamido)molybdenum"], "structure_from": "r²SCAN+rVV10 in our DFT code relaxed it, after a search with a learned potential. In that functional the step's energy is +2.15 eV, where a negative one is downhill. That doesn't show that the step occurs, and the product may have lower forms.", "series": ["Core levels after a step on α-cristobalite SiO₂(101) with 4.9 single silanols per nm²: first M(NMe₂)₄ binds at O–H and loses NMe₂ as HNMe₂; and in this step the grafted group's NMe₂ gives a hydrogen to the central atom and leaves, changing the central atom M", "Core levels after a step on α-cristobalite SiO₂(101) with 4.9 single silanols per nm²: first a precursor of Mo binds at O–H and loses NMe₂ as HNMe₂; and in this step the grafted group's NMe₂ gives a hydrogen to the central atom and leaves, changing the rest of the precursor"], "slab": "The slab was cut from the bulk crystal, with two sheets of tetrahedra. Its lowest layers are held at the bulk's places, and their cut bonds are capped with H. Its top was annealed with the learned potential PET-MAD-S 1.6, and r²SCAN+rVV10 then chose among several forms. Here its cell has 64 O, 32 Si, 28 H, Mo, 4 C and 2 N in all, on 1.63 nm², which makes 0.61 of the added species per nm².", "definition": "A binding energy is the energy that takes one electron out of that atom's core shell, with the other electrons relaxed and the nuclei held, as in the main line of an X-ray photoelectron spectrum (XPS). It counts from the clean face's vacuum level, with the substrate's own lines held where they are on the clean face, as spectra are aligned in practice. A measured spectrum counts from the sample's Fermi level, and so lies several eV lower, so it's the distances between the lines here, the substrate's included, that compare with one. A shift is this line less the other, so that a positive one is a higher binding energy. Its initial-state part is the change in the depth of the shell's Kohn–Sham level without a hole, and its final-state part is the rest, which is negative where the hole is better screened. Satellites, multiplets and vibrations are left out.", "method": "Plane-wave PAW DFT in VASP 6.6.1, in r²SCAN, HSE06 and PBEsol, all on that one structure, with a cutoff of 450 eV, real-space projectors, Gaussian smearing of 0.05 eV, the Γ point, and the Coulomb kernel cut off across the vacuum. The PAW files are O, Si_GW, H, Mo_sv, C and N_GW. Each energy is the difference of two self-consistent total energies, with and without the hole (ΔSCF). The hole is spherical and has no spin, and the rest of the core is frozen. The runs have no spin. The electron leaves the slab. Our own classical correction turns the thin slab, with a hole in every cell, into a thick solid with one hole. It treats the hole as a charge in a layered dielectric (after Komsa and Pasquarello, Phys. Rev. Lett. 110, 095505, 2013), whose permittivity is the slab's own answer to a field in r²SCAN. With a hole the bands' fillings are held, with few or no empty bands, so VASP's warnings of too few bands and of their order are expected. The energy is minimised until a step gains under 3 meV, or for at most 16 steps (twice, if those still gain over 30), in PBEsol from the ground state's orbitals, and then in each other functional from the last one's. That aims at the state which grows out of the ground state, though where the hole pulls an empty level down, electrons can drift into it. Charges are Bader's, from critic2, and count the hole's own. They're only a rough guide to a shift, since a hole makes its atom's basin swell, and the border between two atoms of one element moves easily. So a species' gain of Bader electrons overstates what the hole draws from the slab, most of all where its atom is bonded to the surface. A bond here is a distance within about 0.4 Å of the sum of two covalent radii.", "scale": "", "known_errors": "Our lab check was on OH, water and small molecules on oxides, half of them on TiO₂. r²SCAN missed 14 measured shifts between two lines of one element in one sample by 0.30 eV on average, or 11% of their mean size (HSE06 by 0.31 eV and PBEsol by 0.29 eV), and by 1.1 at most, and had the right sign in 14 of the 14 of 0.2 eV or more. It missed 4 distances between lines of unlike elements by 0.34 eV on average, or 0.16% (HSE06 by 0.26 eV and PBEsol by 0.53 eV), and by 0.5 at most. That met our own marks. It had no case like this one, with such a species on this sort of substrate, so these values' errors may be larger. A transition metal's own line in a compound is less sure: r²SCAN missed 6 measured shifts of Ti, Cr, Fe and Co between gases by 0.45 eV on average, or 18% (HSE06 by 0.30 eV). The scale of Mo is set in a metallic crystal, and carries over to other materials less well. On such scales r²SCAN's binding energies of gases were off from measurements by -0.1 to +0.1 eV for Sn, -1.2 to -0.3 eV for Ti, -1.1 to -0.3 eV for Cr, +0.3 to +0.4 eV for Fe and +0.2 to +0.9 eV for Co (at most 0.3%), and no other element was tested. A distance between such a line and another element's has that error too, and shifts between like compounds should be surer. On the molecules by which we chose the PAW files, r²SCAN's shifts differed on average from those of all-electron PySCF, whose whole core relaxes, by 0.17 eV for Mo (3%; 4 molecules; 0.04 eV in the final-state part alone), 0.04 eV for N (1%; 8 molecules; 0.02 eV in the final-state part alone), 0.05 eV for C (1%; 10 molecules; 0.03 eV in the final-state part alone), 0.03 eV for O (2%; 8 molecules; 0.05 eV in the final-state part alone) and 0.18 eV for Si (7%; 6 molecules; 0.11 eV in the final-state part alone). In tests on a few insulators and semiconductors, a line moved by 0.03 eV on average and 0.16 at most with the holes twice as far apart, at the same coverage (21 holes, in PBEsol); by 0.03 eV on average and 0.10 at most with a thicker slab (9 holes, in PBEsol); by 0.01 eV on average and 0.08 at most with a finer k-mesh (15 holes, in PBEsol); by 0.03 eV on average and 0.13 at most with a cutoff of 600 eV and exact projectors (9 holes, in r²SCAN). Between our thin slabs of one compound, the distance of the substrate's own lines from each other varies by up to about 0.4 eV (0.7 in SrTiO₃). No shift of a surface species from a free molecule was checked against measurements, and such a one also has the error of the face's vacuum level. The lines are for this coverage, and include the field of the species in the other cells. In three PBEsol tests outside metals, a quarter of the coverage moved a line by 0.14 to 0.37 eV, or 14 to 27% of the species' change to the vacuum level. A line also depends on its structure: bonds 0.02 Å shorter moved one molecule's Hf 4f by 0.22 eV.", "doubts_on_the_structure": ["The single point of the surface after the step has a force of 0.12 eV/Å, where the run that made its structure had 0.01."], "substrate": {"about": "Its own lines are of a hole on one atom near the clean slab's middle, which is only 4 Å under its outermost atoms, moved by their initial-state shifts to the mean of that element's atoms there.", "binding_energy_eV": {"Si 2p3/2": {"r²SCAN": 108.64, "HSE06": 108.69, "PBEsol": 108.4}, "O 1s": {"r²SCAN": 537.97, "HSE06": 537.95, "PBEsol": 537.94}}, "electronic_permittivity_in_the_slab's_middle_in_r²SCAN": 2.2, "change_of_the_vacuum_level_from_the_clean_face's_in_r²SCAN_eV": -0.84}, "lines": [{"line": "Mo 3d5/2", "atom": "Mo1", "which_is": "Mo in C4H13MoN2, bonded to H and 2 N, and to O of the surface", "atoms_like_it_with_itself": 1, "bond_lengths_ang": {"H": [1.72], "N": [1.89, 1.9], "surface O": [1.9]}, "height_over_the_clean_face's_outermost_heavy_atom_ang": 1.3, "binding_energy_eV": {"r²SCAN": 234.99, "HSE06": 235.46, "PBEsol": 234.71}, "shifts": [{"from": "free Mo(NMe2)4's Mo bonded to 4 N", "eV": {"r²SCAN": 1.49, "HSE06": 1.43, "PBEsol": 1.44}, "initial-state_part_in_r²SCAN_eV": 2.01, "final-state_part_in_r²SCAN_eV": -0.52}], "in_r²SCAN": {"bader_charge_without_and_with_the_hole_e": [1.73, 1.54], "species'_gain_of_bader_electrons_with_the_hole": 0.27, "correction_for_the_hole's_images_already_included_eV": 2.24}}, {"line": "N 1s", "atom": "N2", "which_is": "N in C4H13MoN2, bonded to 2 C and Mo", "atoms_like_it_with_itself": 1, "bond_lengths_ang": {"C": [1.46, 1.46], "Mo": [1.9]}, "height_over_the_clean_face's_outermost_heavy_atom_ang": 1.8, "binding_energy_eV": {"r²SCAN": 404.12, "HSE06": 404.11, "PBEsol": 404.33}, "shifts": [{"from": "free Mo(NMe2)4's N bonded to 2 C and Mo", "eV": {"r²SCAN": 1.05, "HSE06": 0.97, "PBEsol": 1.07}, "initial-state_part_in_r²SCAN_eV": 1.66, "final-state_part_in_r²SCAN_eV": -0.61}], "in_r²SCAN": {"bader_charge_without_and_with_the_hole_e": [-1.09, -1.12], "species'_gain_of_bader_electrons_with_the_hole": 0.18, "correction_for_the_hole's_images_already_included_eV": 2.24}}, {"line": "N 1s", "atom": "N3", "which_is": "N in C4H13MoN2, bonded to 2 C and Mo", "atoms_like_it_with_itself": 1, "bond_lengths_ang": {"C": [1.45, 1.46], "Mo": [1.89]}, "height_over_the_clean_face's_outermost_heavy_atom_ang": 2.8, "binding_energy_eV": {"r²SCAN": 404.54, "HSE06": 404.56, "PBEsol": 404.74}, "shifts": [{"from": "free Mo(NMe2)4's N bonded to 2 C and Mo", "eV": {"r²SCAN": 1.47, "HSE06": 1.42, "PBEsol": 1.48}, "initial-state_part_in_r²SCAN_eV": 2.04, "final-state_part_in_r²SCAN_eV": -0.57}], "in_r²SCAN": {"bader_charge_without_and_with_the_hole_e": [-1.18, -1.14], "species'_gain_of_bader_electrons_with_the_hole": 0.18, "correction_for_the_hole's_images_already_included_eV": 2.29}}, {"line": "C 1s", "atom": "C4", "which_is": "C in C4H13MoN2, bonded to 3 H and N", "atoms_like_it_with_itself": 2, "bond_lengths_ang": {"H": [1.09, 1.09, 1.1], "N": [1.46]}, "height_over_the_clean_face's_outermost_heavy_atom_ang": 1.8, "binding_energy_eV": {"r²SCAN": 290.8, "HSE06": 290.84, "PBEsol": 290.78}, "shifts": [{"from": "free Mo(NMe2)4's C bonded to 3 H and N", "eV": {"r²SCAN": 0.23, "HSE06": 0.21, "PBEsol": 0.23}, "initial-state_part_in_r²SCAN_eV": 0.74, "final-state_part_in_r²SCAN_eV": -0.51}], "in_r²SCAN": {"bader_charge_without_and_with_the_hole_e": [0.36, -0.77], "species'_gain_of_bader_electrons_with_the_hole": 0.12, "range_of_the_like_atoms'_initial-state_shifts_from_this_one_eV": [0.0, 0.29], "correction_for_the_hole's_images_already_included_eV": 2.24}}, {"line": "C 1s", "atom": "C5", "which_is": "C in C4H13MoN2, bonded to 3 H and N", "atoms_like_it_with_itself": 2, "bond_lengths_ang": {"H": [1.09, 1.09, 1.1], "N": [1.46]}, "height_over_the_clean_face's_outermost_heavy_atom_ang": 2.5, "binding_energy_eV": {"r²SCAN": 291.53, "HSE06": 291.54, "PBEsol": 291.5}, "shifts": [{"from": "free Mo(NMe2)4's C bonded to 3 H and N", "eV": {"r²SCAN": 0.96, "HSE06": 0.91, "PBEsol": 0.95}, "initial-state_part_in_r²SCAN_eV": 1.4, "final-state_part_in_r²SCAN_eV": -0.44}], "in_r²SCAN": {"bader_charge_without_and_with_the_hole_e": [0.34, -0.78], "species'_gain_of_bader_electrons_with_the_hole": 0.11, "range_of_the_like_atoms'_initial-state_shifts_from_this_one_eV": [0.0, 0.12], "correction_for_the_hole's_images_already_included_eV": 2.29}}, {"line": "O 1s", "atom": "O6", "which_is": "surface O bonded to Si, and to Mo of the species", "atoms_like_it_with_itself": 1, "bond_lengths_ang": {"Si": [1.61], "species Mo": [1.9]}, "height_over_the_clean_face's_outermost_heavy_atom_ang": -0.3, "binding_energy_eV": {"r²SCAN": 536.87, "HSE06": 536.84, "PBEsol": 536.92}, "shifts": [{"from": "the substrate's own line", "eV": {"r²SCAN": -1.11, "HSE06": -1.12, "PBEsol": -1.02}, "initial-state_part_in_r²SCAN_eV": -0.14, "final-state_part_in_r²SCAN_eV": -0.97}], "in_r²SCAN": {"bader_charge_without_and_with_the_hole_e": [-1.42, -0.84], "correction_for_the_hole's_images_already_included_eV": 2.12}}], "agreement_of_the_functionals": {"shifts_whose_sign_they_agree_on": 6, "shifts_whose_sign_they_disagree_on": 0, "their_mean_span": "0.06 eV, or 6% of the shifts' mean size"}, "clean_face's_top_atoms'_binding_energies_in_r²SCAN_eV": ["O bonded to H and Si, 0.3 Å deep: 538.52", "O bonded to 2 Si, 1.3 Å deep: 538.13", "O bonded to 2 Si, 1.9 Å deep: 538.04", "O bonded to 2 Si, 2.9 Å deep: 537.98"], "structure": {"about": "In Å, with z along the outward normal. The atoms with lines are numbered, and the rest of the species and the slab's nearest atoms follow.", "cell_ang": [[12.857, 0.0, 0.0], [-2.052, 12.692, 0.0], [0.0, 0.0, 23.0]], "atoms": ["Mo1 0.00 0.00 0.00", "N2 -1.42 -1.13 0.56", "N3 0.99 0.37 1.57", "C4 -2.87 -0.93 0.50", "C5 2.29 0.93 1.25", "O6 0.76 -0.71 -1.59", "H -1.14 1.29 -0.03", "C -1.12 -2.47 1.07", "H -1.51 -3.24 0.39", "H -0.04 -2.61 1.17", "H -1.59 -2.63 2.05", "H -3.36 -1.79 0.04", "H -3.10 -0.03 -0.07", "H -3.27 -0.82 1.51", "C 0.74 0.16 2.98", "H -0.25 -0.29 3.12", "H 0.78 1.11 3.51", "H 1.50 -0.51 3.40", "H 3.10 0.26 1.56", "H 2.42 1.90 1.73", "H 2.39 1.09 0.17", "H -2.23 2.05 -0.92", "Si 0.73 -1.35 -3.07", "H 0.21 2.33 -0.80", "O -2.80 2.50 -1.57", "O 1.34 -0.27 -4.11", "O 1.61 -2.70 -3.10", "O -3.24 -1.96 -2.59", "O -0.77 -1.78 -3.50", "O -4.84 -3.66 -1.24", "O 0.88 3.00 -1.05", "O 4.51 -0.41 -1.17", "Si -4.53 -2.94 -2.67", "O -2.10 0.40 -3.05", "O 3.33 1.14 -2.99", "H -4.62 -4.60 -1.18", "H 4.33 -1.35 -1.17", "Si 2.14 1.15 -4.08", "Si -2.92 1.80 -3.03"]}, "run_times": ["the ground state of a slab in VASP, in PBEsol and then r²SCAN and then HSE06, with its answer to a field (131 atoms): 1,964 s on 16 vCPUs (AMD EPYC).", "a core hole of a slab in VASP, in PBEsol and then r²SCAN and then HSE06, 6 runs (131 atoms): 736 to 1,310 s each on 16 vCPUs (AMD EPYC, Intel Xeon)."]}